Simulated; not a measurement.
{"material": "amorphous Si₉₀B₁₀ oxynitride with 90% N", "nominal_atomic_percent": {"B": 4.26, "N": 51.62, "O": 5.74, "Si": 38.38}, "how_its_cells_were_made": "The learned potential PET-MAD-S 1.6 cooled 6 melts of about 101 atoms (starting temperature 3900 to 4300 K) at 110 to 120 K/ps, with its pressure corrected to DFT's, to 45% of their starting temperature, and then to 300 K in a few ps. VASP, in r²SCAN+rVV10 without spin, then relaxed each glass's atoms and volume at 0 K. Springs kept the hot anions from pairing. So fast a quench leaves more disorder than a real glass has, and the composition may really crystallise or unmix.", "cell": "Number 1 of 6. One cell's values scatter about the glass's.", "atoms_in_the_cell": {"B": 4, "N": 52, "O": 6, "Si": 39}, "structure": {"method": "A learned potential's quench, last relaxed in r²SCAN+rVV10 by our DFT code.", "cubic_cell_side_angstrom": 10.417, "positions_angstrom": {"B": [[7.75, 9.62, 4.72], [7.39, 4.94, 0.8], [5.77, 2.69, 4.76], [6.88, 1.66, 1.8]], "N": [[2.61, 3.66, 7.92], [7.94, 6.57, 8.93], [9.73, 9.2, 9.76], [4.92, 5.32, 8.46], [4.87, 8.01, 5.07], [6.72, 2.35, 0.55], [2.58, 8.26, 3.44], [1.79, 6.08, 6.91], [7.11, 4.63, 7.01], [0.92, 3.72, 5.61], [7.43, 4.61, 2.15], [5.03, 9.83, 7.35], [6.56, 7.07, 6.84], [1.09, 6.04, 4.16], [7.78, 7.95, 0.95], [1.24, 0.79, 0.67], [3.29, 4.32, 5.2], [3.11, 1.43, 6.52], [3.74, 6.48, 0.56], [9.07, 1.34, 10.06], [5.93, 2.01, 6.03], [8.11, 1.86, 2.58], [8.37, 4.33, 10.27], [6.21, 5.76, 0.51], [2.08, 3.28, 2.86], [4.31, 0.68, 9.93], [7.41, 2.26, 8.42], [9.71, 7.36, 3.14], [9.04, 5.58, 5.55], [9.07, 0.12, 7.48], [5.33, 8.24, 9.64], [0.31, 1.64, 3.28], [4.27, 10.41, 4.63], [4.55, 2.46, 4.01], [4.25, 3.52, 0.11], [5.62, 1.04, 2.01], [9.46, 9.93, 1.98], [5.16, 7.81, 2.23], [8.84, 0.14, 4.67], [9.68, 4.18, 3.42], [6.77, 3.62, 4.27], [10.14, 4.53, 8.0], [4.6, 4.81, 2.64], [2.24, 7.65, 8.99], [1.6, 7.07, 1.52], [7.36, 8.83, 3.58], [10.11, 6.56, 10.04], [3.19, 8.94, 0.66], [3.12, 0.86, 2.18], [8.82, 2.63, 6.13], [6.65, 6.26, 4.23], [2.41, 8.99, 6.23]], "O": [[7.05, 9.52, 5.87], [6.94, 10.17, 9.27], [0.14, 8.18, 7.35], [1.29, 10.37, 8.2], [1.78, 5.16, 9.71], [0.64, 0.89, 5.91]], "Si": [[10.27, 9.54, 8.19], [5.95, 7.78, 3.73], [3.58, 3.77, 3.57], [2.92, 0.14, 0.61], [4.7, 0.74, 6.18], [1.09, 7.36, 3.06], [1.42, 4.88, 8.15], [8.57, 8.48, 2.39], [0.63, 3.25, 3.81], [6.46, 5.92, 8.12], [8.12, 0.72, 8.73], [1.74, 7.75, 7.33], [8.14, 3.45, 3.16], [4.44, 0.96, 3.23], [1.9, 0.2, 6.7], [8.02, 2.72, 9.98], [6.09, 7.49, 0.74], [1.64, 1.66, 2.18], [2.65, 3.07, 6.31], [3.93, 4.14, 8.94], [7.21, 2.91, 6.88], [10.02, 0.14, 0.43], [5.36, 9.9, 9.07], [5.08, 1.92, 0.47], [3.44, 8.88, 4.79], [8.81, 7.69, 9.98], [5.85, 8.53, 6.4], [9.28, 0.75, 3.14], [9.67, 4.12, 6.38], [1.89, 5.31, 5.41], [7.33, 5.89, 5.79], [4.66, 5.1, 0.91], [9.43, 0.98, 6.05], [3.68, 7.79, 9.88], [9.77, 5.85, 4.02], [6.19, 4.93, 3.29], [1.36, 6.66, 10.32], [3.32, 7.73, 1.88], [9.18, 5.39, 9.2]]}}, "density": {"method": "The volume that VASP's r²SCAN+rVV10 gave after the learned potential's quench.", "known_error": "It was 4% from the measured density (root mean square) in 45 oxide glasses and dense films.", "g_per_cm3": 2.88}, "thermal_conductivity": {"method": "Calculated by the harmonic theory of Allen and Feldman, in r²SCAN+rVV10 without spin, by our plane-wave PAW DFT code. That relaxed the cell's atoms again at its volume, to 0.003 eV/Å, and found its force constants by perturbation theory, at 500 eV and Γ. They were interpolated to 4×4×4 wavevectors, with the long-ranged forces of the Born charges. A mode's diffusivity sums its couplings to the others by the heat flux, and we gave that sum's delta function a Gaussian's standard deviation of 1.9 meV, which is four spacings of the lower half of the modes. The modes have Bose–Einstein statistics, and the structure is frozen at every temperature. Anharmonicity, the long free paths of sound waves, any electrons' heat and a film's interfaces are left out.", "known_error": "It usually reads low, and it failed its check on films. For about 55 bulk oxide glasses at room temperature, it gave a median 0.8 of the measured value, and 0.65 to 1.1 for eight in ten. About a quarter of those were measured as diffusivities, which we multiplied by our own heat capacities. For 19 oxide and nitride films the median was 0.8 too, but that range was 0.5 to 1.6, and it predicted the changes between one laboratory's films no better than assuming none. In–Zn and In–Ga–Zn oxides read 0.45 to 0.75, and no oxide of Hf or Zr could be checked. Other temperatures are nearly unchecked, and the cold values can be much lower still, as Si₃N₄'s was at 100 K.", "cautions": ["Some of these results are doubtful; see the notes after them."], "at_300_k_w_per_m_k": 1.36, "along_x_y_and_z_at_300_k_w_per_m_k": [1.43, 1.27, 1.38], "by_temperature_w_per_m_k": {"100 K": 0.472, "150 K": 0.782, "200 K": 1.03, "250 K": 1.22, "300 K": 1.36, "400 K": 1.55, "500 K": 1.66, "600 K": 1.74}, "notes_on_the_results": {"cautions": ["In this cell, halving or doubling the Gaussian changes the value at 100 K by 17%."]}}, "dielectric_response": {"method": "Perturbation theory in r²SCAN+rVV10 by our DFT code, on a shifted 2×2×2 mesh, with the ions' part from the harmonic modes at Γ. One soft mode can dominate that part in a cell.", "known_error": "These weren't themselves checked against measurements. In 356 oxide cells both constants were a median 2% above those of a method in VASP, whose static constant erred by about 25% against measured oxides. That one was 1.6 to 1.8 times too high for five of nine films with much La or Zr, and only 0.4 to 0.6 of the four highest measured constants, those of Nb₂O₅, SrTa₂O₆, LaLuO₃ and a bismuth borate.", "electronic_dielectric_constant": 3.86, "static_dielectric_constant": 7.72, "mean_born_charges_e": {"B": 2.03, "N": -2.39, "O": -1.96, "Si": 3.28}}, "run_times": ["r²SCAN+rVV10 relaxation, perturbation theory with a field and Allen–Feldman sums in our DFT code (101 atoms): 327 s on 16 vCPUs (AMD EPYC)."]}